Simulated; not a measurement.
{"formula": "Rb3Ag2Cl5", "space_group": "Immm", "property": "electric field gradients and quadrupole couplings", "method": {"name": "r²SCAN+rVV10", "program": "dft", "known_error": "In our tests on 74 crystals, 83 quadrupole couplings of various elements lay typically 10% from the measured ones, and within 25% four times in five, though small ones can be far off."}, "notes": ["The gradients are for atoms at rest. Vzz is the tensor's principal value of largest size. A coupling is the size of eQVzz/h, for the isotope's tabulated quadrupole moment Q (Stone, IAEA, INDC(NDS)-0833, 2021). A site's number counts its element's sites in the structure's order.", "The remaining notes are on the crystal's structure and ground state.", "r²SCAN+rVV10 puts Cu's and Ag's filled d levels too high, so such a compound's gap is typically 1 to 2 eV too narrow, and can close."], "caution": "Some of these results are doubtful; see the notes after them.", "structure": {"cell": {"a": 3.97, "b": 5.485, "c": 24.874}, "sites": [["Rb", "2a", 0, 0, 0], ["Rb", "4j", 0.5, 0, 0.3869], ["Ag", "4j", 0.5, 0, 0.2101], ["Cl", "2c", 0.5, 0.5, 0], ["Cl", "4i", 0, 0, 0.2819], ["Cl", "4j", 0.5, 0, 0.1077]], "relaxed_in": "r²SCAN+rVV10", "starting_structure": "a calculated one, made by putting other elements into a structure from the Materials Project or the Crystallography Open Database and relaxing it with the learned potential PET-OMat"}, "values": {"sites": {"Rb1": {"Vzz_1e21_V_per_m2": 0.37, "asymmetry": 0.69, "isotope": "87Rb", "quadrupole_coupling_size_MHz": 1.19, "highest_NQR_line_MHz": 0.64}, "Rb2": {"Vzz_1e21_V_per_m2": 0.49, "asymmetry": 0.44, "isotope": "87Rb", "quadrupole_coupling_size_MHz": 1.57, "highest_NQR_line_MHz": 0.81}, "Ag": {"Vzz_1e21_V_per_m2": 5.48, "asymmetry": 0.93}, "Cl1": {"Vzz_1e21_V_per_m2": 0.25, "asymmetry": 0.72, "Vzz_axis": "along a", "isotope": "35Cl", "quadrupole_coupling_size_MHz": 0.487, "highest_NQR_line_MHz": 0.264}, "Cl2": {"Vzz_1e21_V_per_m2": 1.71, "asymmetry": 0.4, "Vzz_axis": "along b (towards a neighbouring Ag)", "isotope": "35Cl", "quadrupole_coupling_size_MHz": 3.38, "highest_NQR_line_MHz": 1.73}, "Cl3": {"Vzz_1e21_V_per_m2": 6.15, "asymmetry": 0.02, "Vzz_axis": "along c (towards a neighbouring Ag)", "isotope": "35Cl", "quadrupole_coupling_size_MHz": 12.1, "highest_NQR_line_MHz": 6.07}}}, "ground_state": {"method": "r²SCAN+rVV10", "program": "dft", "energy_above_hull_meV_per_atom": 10, "magnetic_order": "none"}, "notes_on_the_results": {"notes": ["By Löwdin's projections, Cl1's p orbital along the axis of Vzz holds 1.94 electrons, and the two across it 1.94 each on average; Cl2's p orbital along the axis of Vzz holds 1.87 electrons, and the two across it 1.89 each on average; Cl3's p orbital along the axis of Vzz holds 1.85 electrons, and the two across it 1.94 each on average. These counts move charge from anions to cations, so they compare only between sites with like neighbours, and to about 0.03 electron. In our tests an imbalance of under 0.2 electron followed the gradient poorly.", "Where the asymmetry is near 1, Vzz's sign and axis say little."]}, "run_times": {"this_property": ["r²SCAN+rVV10 single point with electric field gradients (10 atoms, 160 k-points): 38 s on 4 vCPUs (Intel Xeon).", "r²SCAN+rVV10 single point (10 atoms, 160 k-points): 32 s on 4 vCPUs (Intel Xeon).", "Together these used 4.7 vCPU-minutes."]}}